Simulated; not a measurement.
{"formula": "K3Os(SO2)(CN)4·H2O", "space_group": "P-1", "property": "orbital make-up of the electronic states", "method": {"name": "r²SCAN+rVV10, with Löwdin's projections of the states", "program": "our DFT code", "known_error": "In our tests on 61 crystals, our DFT code and VASP agreed within 0.05 eV on a centre and 1 point on a share nine times in ten, but another choice of orbitals often changes a share by 10 to 60% of itself, and typically moves a centre by 0.1 eV, or by 0.3 for an early metal's d and 0.7 for a metal's p."}, "notes": ["Our DFT code projects the states on free atoms' orbitals, made orthogonal by Löwdin's method, and our own script averages over energy, so counts and shares are approximate.", "A shell's centre is the mean energy of the middle 80% of its filled states, over all its element's atoms, and its marks are the means around their 10% and 90% points. Its count includes its share of the bonds, so a formally empty shell has one too.", "What a shell has below the lowest energy that is counted, as in the 2s bands of N, O and F, is left out, so its count can be short.", "Energies are from the valence-band top, and states are counted down to −12 eV, or −17 for K 3p. A shell may have gaps between its marks, so its centre is a mean and needn't be a level. Weight in a distant band can pull a mark far out, and the centre too.", "The shares of the highest filled and the lowest empty state are means over any states that are degenerate with them. Those within 0.3 eV can differ, since a flatter band nearby can outweigh that state.", "The rest of the states lies in shells that aren't named, such as most elements' outer s, or in no orbital, as between the atoms. Most metals' empty p shells aren't projected on, so their neighbours' counts and shares take in part of that weight.", "These states are calculated without spin–orbit coupling, which would split Os 5d.", "The remaining notes are on the crystal's structure and ground state.", "The gap in r²SCAN+rVV10 is typically 20 to 30% too narrow, by our tests."], "values": {"filled_shells": {"K 3p": {"electrons_per_atom": 6.0, "centre_eV": -12.16, "lower_mark_eV": -12.3, "upper_mark_eV": -12.0}, "Os 5d": {"electrons_per_atom": 6.8, "centre_eV": -2.94, "lower_mark_eV": -7.2, "upper_mark_eV": -0.2}, "C 2p": {"electrons_per_atom": 2.5, "centre_eV": -3.98, "lower_mark_eV": -7.2, "upper_mark_eV": -2.5}, "O 2p": {"electrons_per_atom": 4.9, "centre_eV": -3.86, "lower_mark_eV": -7.5, "upper_mark_eV": -1.7}, "N 2p": {"electrons_per_atom": 3.7, "centre_eV": -3.24, "lower_mark_eV": -5.0, "upper_mark_eV": -1.5}, "H 1s": {"electrons_per_atom": 0.4, "centre_eV": -7.64, "lower_mark_eV": -8.2, "upper_mark_eV": -4.9}, "S 3p": {"electrons_per_atom": 2.5, "centre_eV": -6.41, "lower_mark_eV": -9.8, "upper_mark_eV": -1.8}}, "shares_within_0.3_eV_of_the_valence_band_top_percent": {"Os 5d": 53, "N 2p": 21, "O 2p": 13, "S 3p": 6, "C 2p": 2, "the rest": 5}, "shares_within_0.3_eV_of_the_conduction_band_bottom_percent": {"Os 5d": 34, "S 3p": 28, "O 2p": 17, "N 2p": 5, "C 2p": 4, "the rest": 12}, "shares_of_the_highest_filled_state_percent": {"Os 5d": 69, "N 2p": 27, "O 2p": 1, "C 2p": 1, "the rest": 2}, "shares_of_the_lowest_empty_state_percent": {"Os 5d": 34, "S 3p": 29, "O 2p": 16, "N 2p": 5, "C 2p": 4, "the rest": 12}}, "structure": {"cell": {"a": 7.863, "b": 8.732, "c": 8.913, "alpha": 84.56, "beta": 64.25, "gamma": 82.69}, "sites": [["K", "2i", -0.0001, 0.2478, 0.0831], ["K", "2i", 0.2213, 0.3813, 0.5702], ["K", "2i", 0.239, 0.8551, 0.4392], ["Os", "2i", 0.4932, 0.3411, 0.0587], ["C", "2i", 0.2888, 0.2208, 0.2342], ["C", "2i", 0.3195, 0.8476, 0.0013], ["C", "2i", 0.4159, 0.6301, 0.7637], ["C", "2i", 0.4146, 0.2834, 0.885], ["O", "2i", 0.081, 0.5349, 0.1237], ["O", "2i", 0.1706, 0.0439, 0.6894], ["O", "2i", 0.1898, 0.5912, 0.3275], ["N", "2i", 0.1576, 0.1656, 0.3378], ["N", "2i", 0.1956, 0.9459, 0.0443], ["N", "2i", 0.3602, 0.6337, 0.6611], ["N", "2i", 0.3749, 0.237, 0.7868], ["H", "2i", 0.0424, 0.0517, 0.7794], ["H", "2i", 0.2488, 0.0811, 0.7355], ["S", "2i", 0.2511, 0.5435, 0.1542]], "relaxed_in": "r²SCAN+rVV10", "starting_structure": "a measured one from the Crystallography Open Database"}, "ground_state": {"method": "r²SCAN+rVV10", "program": "our DFT code", "energy_above_hull_meV_per_atom": 159, "magnetic_order": "none"}, "notes_on_the_results": {"notes": ["The highest energy at which K 3p holds most of the states is −12.00 eV, and the next band begins 0.15 eV above that."]}, "run_times": {"this_property": ["Our DFT code, r²SCAN+rVV10 single point with density of states (36 atoms, 36 k-points, 392-point k-mesh for the density of states): 2.2 min on 16 vCPUs (AMD EPYC)."]}}